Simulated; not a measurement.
{"formula": "Y2ScNi", "space_group": "Pnma", "property": "magnetic ground state among collinear orders", "method": {"name": "r²SCAN", "program": "dft", "known_error": "On metals of V to Ni other than oxides and halides in our tests, it told rightly whether a magnet has a net moment or is an antiferromagnet in 82 of 96, made strong magnets' net moments 14% too large on average, and gave moments to 13 of 22 that have no magnetic order. Its competing phases and elements may have used any of our builds. Put on one zero, their energies agreed within 0.13 meV per atom in nine of ten, but about one magnetic run in fifty ended in another state."}, "structure": {"cell": {"a": 6.675, "b": 9.362, "c": 6.257}, "sites": [["Y", "8d", 0.1869, 0.0658, 0.1846], ["Sc", "4c", 0.0445, 0.25, 0.6421], ["Ni", "4c", 0.3973, 0.25, 0.4798]], "relaxed_in": "r²SCAN", "starting_structure": "a calculated one from the Alexandria database"}, "values": {"magnetic_order": "none", "kind_of_order_is_decided_in_this_method": true, "net_moment_μB_per_formula_unit": 0.0}, "ground_state": {"method": "r²SCAN", "program": "dft", "energy_above_hull_meV_per_atom": 35}, "notes_on_the_results": {"notes": ["No lower state came from starting with parallel or opposed spins."]}}